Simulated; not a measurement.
{"formula": "HoP5O14", "space_group": "C2/c", "property": "band gap", "method": {"name": "HSE06, without phonons or spin–orbit coupling", "program": "our DFT code"}, "notes": ["Real 4f levels can lie within the gap, and absorb light below it.", "Coordinates of k are in the reciprocal axes of the conventional cell.", "The remaining notes are on the crystal's structure and ground state.", "Ho is calculated as trivalent, with its 4f electrons held in the core, so their moment and levels are left out. Its PAW file is pslibrary's, regenerated with an added f projector that was set by agreement with VASP."], "structure": {"cell": {"a": 12.886, "b": 12.769, "c": 12.414, "beta": 91.38}, "sites": [["Ho", "4e", 0, 0.0198, 0.25], ["Ho", "4e", 0, 0.4686, 0.25], ["P", "8f", 0.0242, 0.3495, 0.5335], ["P", "8f", 0.1458, 0.0337, 0.9993], ["P", "8f", 0.149, 0.1686, 0.6031], ["P", "8f", 0.1766, 0.2482, 0.2601], ["P", "8f", 0.1824, 0.3638, 0.8908], ["O", "8f", 0.0245, 0.3994, 0.4268], ["O", "8f", 0.0601, 0.4038, 0.6332], ["O", "8f", 0.0771, 0.0652, 0.0877], ["O", "8f", 0.0861, 0.2402, 0.5223], ["O", "8f", 0.0897, 0.1285, 0.6931], ["O", "8f", 0.0916, 0.3023, 0.944], ["O", "8f", 0.112, 0.0378, 0.8857], ["O", "8f", 0.1147, 0.1547, 0.2845], ["O", "8f", 0.1276, 0.349, 0.2316], ["O", "8f", 0.1527, 0.4521, 0.8216], ["O", "8f", 0.1936, 0.0826, 0.5266], ["O", "8f", 0.2429, 0.2735, 0.8355], ["O", "8f", 0.2448, 0.2374, 0.6363], ["O", "8f", 0.2493, 0.3973, 0.9926]], "relaxed_in": "r²SCAN", "starting_structure": "a measured one from the Crystallography Open Database"}, "values": {"band_gap_eV": 7.49, "gap_type": "indirect", "valence_top_at": "zone-boundary point k = (1, 0, 0)", "conduction_bottom_at": "Γ", "least_direct_gap_eV": 7.56, "least_direct_gap_at": "Γ"}, "ground_state": {"method": "r²SCAN", "program": "our DFT code", "energy_above_hull_meV_per_atom": 0, "band_gap_eV": 6.28, "magnetic_order_without_4f_moments": "none"}, "notes_on_the_results": {"on_the_method": {"known_error": "In our tests on 19 crystals other than halides to which it gave over 6 eV, HSE06 missed the measured gap, mostly an edge of absorption, by 0.65 eV on average, and was usually too narrow."}}, "run_times": {"this_property": ["Our DFT code, HSE06 single point with band energies (80 atoms, 9 k-points, bands at 5 k-points): 9.8 min on 32 vCPUs (Intel Xeon)."]}}